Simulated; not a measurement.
{"formula": "TiTa2Mo", "space_group": "P4/mmm", "property": "optical response and colour of a metal", "method": {"name": "r²SCAN", "program": "dft", "known_error": "In our tests on 21 metals, its reflectance near 633 nm missed the measured one by 4 percentage points in the median, but by 19 to 28 in copper, TiN and AuAl₂, and in an earlier test by 38 in VN."}, "notes": ["The spectrum is that of independent particles, without local fields or spin–orbit coupling. The free electrons' damping isn't calculated, but taken as 0.1 eV. The transitions between bands are smeared by 0.1 eV, and their lifetimes, which would smooth peaks and dips, are left out.", "A reflectance is a flat surface's at normal incidence, and the colour is that of its mirror reflection in daylight. They and ε are means over polarisations. The film is free-standing and has that mean ε, and the sunlight is AM1.5G. The sphere is far smaller than the wavelength, and a value for a range is a mean over photon energy. The dip is the lowest clear local minimum from 390 to 750 nm, and its place is only rough.", "These are the figures of the magnetic order that is given, and can change much with that order. The plasma energy and colour can be far off if the moments are false.", "The lowest plasmon is taken as the first energy at which ε₁ rises through zero with an ε₂ under 2, or under 5 if that zero is sharp. The strongest peak of energy loss can lie far higher. Over 8 eV ε₁ often grazes zero, so the plasmon can be many eV wide, and another zero could have counted. Its energy hasn't been tested against measurement."], "caution": "The crystal's structure or ground state is in some doubt; see the notes after the results.", "values": {"unscreened_plasma_energy_of_free_electrons_eV": 5.27, "least_unscreened_plasma_energy_over_polarisations_eV": 4.07, "polarisation_of_plasmon_and_onset": "across c", "lowest_plasmon_eV": 14.47, "interband_onset_eV": null, "reflectance_percent": {"450 nm": 50, "550 nm": 49, "633 nm": 56, "650 nm": 56}, "permittivity_at_633_nm": {"ε1": -2.5, "ε2": 20}, "dip_in_reflectance": {"wavelength_nm": 520, "reflectance_percent": 48}, "interband_ε2": {"0.5 eV": 149, "0.75 eV": 57, "1 eV": 27, "1.25 eV": 20, "1.5 eV": 24, "2 eV": 19, "3 eV": 19, "5 eV": 15}, "plasmonic_quality_−ε1/ε2_at_633_nm": 0.13, "colour_CIELAB": {"L*": 76, "a*": 5, "b*": 1, "C*": 5}, "sunlight_absorbed_by_an_opaque_piece_percent": 37, "daylight_through_a_10_nm_film_percent": 26, "width_of_hyperbolic_range_eV": 0.0, "absorption_of_a_small_sphere_in_water_um2_per_um3": {"400 to 700 nm": 13, "700 to 1350 nm": 5.1}, "mean_interband_ε2_from_800_to_2500_nm": 45}, "structure": {"cell": {"a": 3.228, "c": 6.581}, "sites": [["Ti", "1a", 0, 0, 0], ["Ta", "2h", 0.5, 0.5, 0.2635], ["Mo", "1b", 0, 0, 0.5]], "relaxed_in": "r²SCAN", "starting_structure": "a calculated one from the Alexandria database"}, "ground_state": {"method": "r²SCAN", "program": "dft", "energy_above_hull_meV_per_atom": 63, "magnetic_order": "antiferromagnetic"}, "notes_on_the_results": {"notes": ["The free electrons' plasma energy is 5.27 eV (5.8 across c and 4.1 along c). The plasmon is given for light polarised across c, where the crystal conducts best. That polarisation's ε₁ first rises through zero at 2.11 eV, but with an ε₂ of 15 that is too damped to count as a plasmon. The lowest zero that is sharp, or has little loss, is the plasmon at 14.47 eV.", "Up to 8 eV, the mean ε₂ of the transitions between bands has a local peak of 20 at 4.2 eV. For light polarised across c, the ε₂ of the transitions between bands is already over 1 at 0.3 eV, the lowest energy that is looked at, so no onset is given. A clear window, in which it stays under 1 just above the plasmon, is looked for only where the plasmon lies under 5 eV.", "At 633 nm, depending on the polarisation, it reflects 54% across c and 59% along c, a contrast of 5 points.", "The absorption of a small sphere of it in water has no strong, clear peak between 0.5 and 5 eV, but rises to 36 μm² per μm³ by 5 eV. The sphere's plasmon needs ε₁ near −3.5 and a small ε₂.", "From 2.11 eV to 2.39 eV, ε₁ is negative for one polarisation and positive for another, and that is the widest of several such stretches. But to count as hyperbolic it has to be larger in size than ε₂ in both, and no such range is 0.05 eV wide. Within that stretch it comes nearest at 2.23 eV, where ε is 1.8 + 15i across c and −2.4 + 20i along c.", "The remaining notes are on the crystal's structure and ground state.", "DFT often gives a metal weak moments that the real one lacks, so this one's may not be real."]}, "run_times": {"this_property": ["r²SCAN single point with independent-particle optics (8 atoms, 1,728 k-points, 135 bands, k·p interpolation between the k-points, spin-polarised): 2.1 min on 16 vCPUs (Intel Xeon)."]}}